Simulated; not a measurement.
{"formula": "Mg2ScNbO6", "space_group": "R3", "property": "relaxed structure and formation energy", "method": {"name": "r²SCAN", "program": "dft", "known_error": "On oxides and halides in our tests, it missed measured formation enthalpies by 0.07 eV per atom and volumes by 1% on average. Its competing phases and elements may have used any of our builds. Put on one zero, their energies agreed within 0.13 meV per atom in nine of ten, but about one magnetic run in fifty ended in another state."}, "notes": ["A learned potential took the relaxation's first steps, and DFT finished it. No distortion of lower symmetry was looked for, except any that an order of spins or orbitals brings, so the crystal may be unstable against one.", "The hull is built from a list of measured and predicted phases of these elements, in the same method. Most of those were relaxed by a learned potential and then loosely by DFT, which in a few left the potential's cell as it was.", "In our tests the cohesive energies of 22 transition metals missed by 0.4 eV per atom on average, and a compound carries its elements' errors in proportion.", "A label such as Mg1 counts that element's sites, in the structure's order.", "The formation energy is relative to hcp Mg, hcp Sc (ferromagnetic in r²SCAN, unlike the real metal; the moments lower that metal by about 40 meV per Sc atom), bcc Nb and O₂ molecules.", "Our list of phases has no other structure of this formula, so none was compared.", "In a wide-gap oxide of Ti, V, Nb, Ta, Mo or W, the gap in r²SCAN is typically 0 to 15% below the measured edge of absorption, by our tests."], "values": {"formation_energy_eV_per_atom": -3.195, "energy_above_hull_meV_per_atom": 21, "cohesive_energy_eV_per_atom": 6.29, "band_gap_eV": 4.28, "gap_is_direct": false, "least_direct_gap_eV": 4.39, "density_g_per_cm3": 4.28, "volume_Å3_per_atom": 10.97, "magnetic_order": "none", "dimensions_of_bonding": 3, "is_polar": true, "nearest_neighbours_Å": {"Nb–O": 1.92, "Mg–O": 2.02, "Sc–O": 2.02}, "neighbours": {"Mg1": "6 O (3 at 2.08 and 3 at 2.15 Å) [MgO₆ octahedron, angles 77 to 103°]", "Mg2": "6 O (3 at 2.02 and 3 at 2.20 Å) [MgO₆ octahedron, angles 79 to 105°]", "Sc": "6 O (3 at 2.02 and 3 at 2.23 Å) [ScO₆ octahedron, uneven bonds, angles 78 to 103°]", "Nb": "6 O (3 at 1.92 and 3 at 2.09 Å) [NbO₆ octahedron, angles 79 to 101°]", "O1": "1 Nb at 1.92 Å, 2 Mg at 2.08 and 2.20 Å and 1 Sc at 2.23 Å", "O2": "2 Mg at 2.02 and 2.15 Å, 1 Sc at 2.02 Å and 1 Nb at 2.09 Å"}, "shortest_distances_of_other_pairs_Å": {"Mg–Nb": 2.91, "Mg–Sc": 3.02, "Sc–Nb": 3.77, "Mg–Mg": 3.78}, "lowest_mixture_of_other_formulas": [{"formula": "Mg4Nb2O9", "space_group": "P-3c1", "share_of_atoms": 0.75, "formation_energy_eV_per_atom": -3.001, "structure_is_from": "the Materials Project"}, {"formula": "Sc2O3", "space_group": "Ia-3", "share_of_atoms": 0.25, "formation_energy_eV_per_atom": -3.857, "structure_is_from": "the Materials Project"}], "energy_above_that_mixture_meV_per_atom": 21}, "structure": {"cell": {"a": 5.201, "c": 14.048}, "sites": [["Mg", "3a", 0, 0, 0], ["Mg", "3a", 0, 0, 0.4969], ["Sc", "3a", 0, 0, 0.7118], ["Nb", "3a", 0, 0, 0.2074], ["O", "9b", 0.0324, 0.3447, 0.2696], ["O", "9b", 0.0401, 0.6702, 0.7735]], "relaxed_in": "r²SCAN", "before_relaxation": {"source": "a calculated one from the Alexandria database", "space_group": "R3", "cell": {"a": 5.26, "c": 14.233}, "sites": [["Mg", "3a", 0, 0, 0], ["Mg", "3a", 0, 0, 0.4958], ["Sc", "3a", 0, 0, 0.7116], ["Nb", "3a", 0, 0, 0.2075], ["O", "9b", 0.0326, 0.3456, 0.2693], ["O", "9b", 0.0398, 0.6716, 0.7727]]}}, "notes_on_the_results": {"notes": ["Through its 6 O, Mg1 shares a face with 1 Nb, edges with 3 Sc, and corners with 6 Mg (Mg–O–Mg 127 to 130°) and 3 Nb. Through its 6 O, Mg2 shares a face with 1 Sc, edges with 3 Nb, and corners with 6 Mg (Mg–O–Mg 127 to 130°) and 3 Sc. Through its 6 O, Sc shares a face with 1 Mg, edges with 3 Mg, and corners with 3 Mg and 6 Nb. Through its 6 O, Nb shares a face with 1 Mg, edges with 3 Mg, and corners with 3 Mg and 6 Sc.", "No moments survive from a start with parallel spins.", "The band gap is indirect, from a point near k = (0, 0, 0.59) to a point near k = (0.4, 0.24, 0). The least direct gap lies at a point near k = (0.41, 0.21, 0.18). Here k is in the reciprocal axes of the conventional cell."]}, "run_times": {"relaxation_and_ground_state": ["The learned potential PET-MAD, first guess at the structure, which DFT may not use (10 atoms): 16 s on 4 vCPUs (AMD EPYC).", "r²SCAN single point, 2 runs (10 atoms): 12 s (98 k-points, spin-polarised) and 12 s (7×7×7 k-mesh) on 4 vCPUs (AMD EPYC).", "r²SCAN relaxation (10 atoms, 98 k-points, 5 steps): 12 s on 4 vCPUs (AMD EPYC).", "r²SCAN single point with band energies, 3 runs (10 atoms, 98 k-points): from 8 s (bands at 37 k-points) to 13 s (bands at 92 k-points) on 4 vCPUs (AMD EPYC), summing to 32 s.", "Together these used 5.6 vCPU-minutes."]}}